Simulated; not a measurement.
{"formula": "Ba3Zn5", "space_group": "C2/m", "property": "orbital make-up of the electronic states", "method": {"name": "r²SCAN, with Löwdin's projections of the states", "program": "our DFT code", "known_error": "In our tests on 61 crystals, our DFT code and VASP agreed within 0.05 eV on a centre and 1 point on a share nine times in ten, but another choice of orbitals often changes a share by 10 to 60% of itself, and typically moves a centre by 0.1 eV, or by 0.3 for an early metal's d and 0.7 for a metal's p."}, "notes": ["Our DFT code projects the states on free atoms' orbitals, made orthogonal by Löwdin's method, and our own script averages over energy, so counts and shares are approximate.", "A shell's centre is the mean energy of the middle 80% of its filled states, over all its element's atoms, and its marks are the means around their 10% and 90% points. Its count includes its share of the bonds, so a formally empty shell has one too.", "In our tests against measurement (in arXiv:1505.05245 and arXiv:2007.11150), r²SCAN put the d states of Zn and Cd 1.6 to 3.2 eV too high.", "Energies are from the Fermi level, and states are counted down to −17 eV. A shell may have gaps between its marks, so its centre is a mean and needn't be a level. Weight in a distant band can pull a mark far out, and the centre too.", "Densities of states are of both spins, and are converged to about 5%, except beside narrow peaks and in dips. Those at the Fermi level are averaged over about 0.1 eV, so beside a steep edge they take in its tail.", "The empty d shell of Ba is projected on for the shares, and not for the counts.", "The d shell of Ba is wide enough to take in part of the neighbours' states, so its weight at the Fermi level can be too high.", "These states are calculated without spin–orbit coupling, which would split Ba 5p."], "caution": "Some of these results are doubtful; see the notes after them.", "structure": {"cell": {"a": 6.749, "b": 16.961, "c": 8.106, "beta": 100.8}, "sites": [["Ba", "4g", 0, 0.1641, 0], ["Ba", "4h", 0, 0.2273, 0.5], ["Ba", "4i", 0.1509, 0, 0.705], ["Zn", "4i", 0.3625, 0, 0.1034], ["Zn", "8j", 0.0259, 0.3541, 0.1564], ["Zn", "8j", 0.1515, 0.4199, 0.623]], "relaxed_in": "r²SCAN", "starting_structure": "a calculated one from the Alexandria database"}, "values": {"filled_shells": {"Ba 5p": {"electrons_per_atom": 6.0, "centre_eV": -14.24, "lower_mark_eV": -14.8, "upper_mark_eV": -13.8}, "Zn 3d": {"electrons_per_atom": 10.0, "centre_eV": -7.29, "lower_mark_eV": -7.8, "upper_mark_eV": -6.9}}, "states_at_the_fermi_level_per_eV_per_atom": 0.57, "mean_states_per_eV_per_atom_in_ranges_from_the_fermi_level": {"−1.5 to 0 eV": 0.54, "−0.3 to 0 eV": 0.75, "0 to 0.3 eV": 0.66, "0 to 1.5 eV": 0.7}, "shares_at_the_fermi_level_percent": {"Ba 5d": 58, "Zn 3d": 1, "the rest": 41}, "states_at_the_fermi_level_per_eV_per_atom_of_its_element": {"Ba 5d": 0.88, "Zn 3d": 0.006}}, "ground_state": {"method": "r²SCAN", "program": "our DFT code", "energy_above_hull_meV_per_atom": 82, "magnetic_order": "none"}, "notes_on_the_results": {"notes": ["Within 1.5 eV of the Fermi level the density of states, per eV and atom and averaged over about 0.1 eV, is highest (0.81) at +0.85 eV. Within 1.5 eV of the Fermi level it is lowest (0.32) at −1.10 eV.", "The rest of the states lies in shells that aren't named, such as most elements' outer s, or in no orbital, as between the atoms. At the Fermi level it is so large that the named shells are a poor description. Most metals' empty p shells aren't projected on, so their neighbours' counts and shares take in part of that weight."]}, "run_times": {"this_property": ["Our DFT code, r²SCAN single point with density of states, 2 runs (16 atoms, 180 k-points, 1,089-point k-mesh for the density of states): 3.2 to 3.9 min each on 16 vCPUs (Intel Xeon).", "Of these, the runs added for the analysis of the shells (methods run: r²SCAN) used 51 vCPU-minutes.", "Of these, the runs added for the analysis of the Fermi level (methods run: r²SCAN) used 62 vCPU-minutes.", "A calculation may also rest on runs that weren't added for it."]}}